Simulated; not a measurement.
{"formula": "C6H18N4O4", "space_group": "P2_1/c", "property": "effective masses", "method": {"name": "r²SCAN+rVV10 without spin–orbit coupling or phonons, as the bare bands' conductivity masses, averaged over each edge's carriers at 300 K", "program": "The DFT code and BoltzTraP2 26.3.1"}, "notes": ["A carrier's mass is the harmonic mean over directions.", "The distance to the next band is the least at one k-point, among the states within 0.1 eV of the edge.", "A density-of-states mass gives the effective density of states at 300 K, and can lie under the conductivity mass where a band isn't parabolic.", "Values are capped at 50 mₑ. A heavier mass is only rough, and the interpolation's noise can make it far too light.", "Coordinates of k are in the reciprocal axes of the conventional cell.", "The remaining notes are on the crystal's structure and ground state.", "In a crystal of molecules, the gap in r²SCAN+rVV10 was typically 35 to 45% narrower than by G₀W₀ in our tests."], "caution": "Some of these results are doubtful; see the notes after them.", "values": {"electron_mass_mₑ": 1.6, "electron_masses_by_direction_mₑ": {"at 2° from a": 1.1, "along b": 1.8, "at 2° from the normal to the ab plane": 2.6}, "electron_density_of_states_mass_mₑ": 2.5, "effective_density_of_conduction_states_at_300_K_per_cm3": 9.7e+19, "conduction_bottom_at": "near k = (0, 0.42, 0)", "distance_to_the_next_conduction_band_eV": 0.0, "hole_mass_mₑ": 13, "hole_masses_by_direction_mₑ": {"at 3° from the normal to the ab plane": 8.6, "along b": 10, "at 3° from a": "over 50"}, "hole_density_of_states_mass_mₑ": 11, "effective_density_of_valence_states_at_300_K_per_cm3": 9.2e+20, "valence_top_at": "Γ", "distance_to_the_next_valence_band_eV": 0.0}, "structure": {"cell": {"a": 5.13, "b": 7.079, "c": 14.175, "beta": 100.08}, "sites": [["C", "4e", 0.0395, 0.0619, 0.0441], ["C", "4e", 0.1916, 0.5951, 0.4042], ["C", "4e", 0.452, 0.1065, 0.3597], ["H", "4e", 0.1132, 0.1981, 0.0231], ["H", "4e", 0.146, 0.6492, 0.8497], ["H", "4e", 0.1373, 0.6021, 0.1197], ["H", "4e", 0.2016, -0.0049, 0.0936], ["H", "4e", 0.2538, 0.0376, 0.8756], ["H", "4e", 0.236, 0.2036, 0.2363], ["H", "4e", 0.2846, 0.5161, 0.0257], ["H", "4e", 0.3609, 0.6528, 0.4539], ["H", "4e", 0.4176, 0.7064, 0.26], ["O", "4e", 0.1243, 0.7212, 0.3242], ["O", "4e", 0.2514, 0.0661, 0.397], ["N", "4e", 0.3031, 0.5681, 0.0936], ["N", "4e", 0.4235, 0.1877, 0.2732]], "relaxed_in": "r²SCAN+rVV10", "starting_structure": "a measured one from the Crystallography Open Database"}, "ground_state": {"method": "r²SCAN+rVV10", "program": "dft", "energy_above_hull_meV_per_atom": 73, "magnetic_order": "none"}, "notes_on_the_results": {"notes": ["Holes, whose edge lies at Γ: 8.57 mₑ at 3° from the normal to the ab plane, 10.4 along b and 74 at 3° from a, with a harmonic mean of 13.3. Their density-of-states mass, with all bands and valleys, is 11.0 mₑ. At the edge's own wavevector, the next band lies 0.10 eV lower. Among the states within 0.1 eV of the edge, that vertical distance falls to zero.", "The remaining notes are on the crystal's structure and ground state.", "Its volume ends 8% smaller than in the measured structure from which it began. The calculation leaves out thermal and zero-point expansion."], "on_the_method": {"known_error": "We have no test on crystals of molecules or on bands as narrow as its holes', whose masses depend strongly on the functional, and whose real carriers often hop as small polarons."}}, "run_times": {"this_property": ["r²SCAN+rVV10 single point with band energies, 7 runs (64 atoms, 24 k-points): from 6 s (bands at 1 k-point) to 72 s (bands at 320 k-points) on 16 vCPUs (AMD EPYC), summing to 3.1 min.", "BoltzTraP2, band interpolation and Boltzmann transport (64 atoms, 14 bands, 498 irreducible k-points): 16 s on 4 vCPUs (AMD EPYC).", "Together these used 51 vCPU-minutes."]}}